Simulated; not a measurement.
{"formula": "Nb3C2", "space_group": "P-3m1", "property": "relaxed structure and formation energy", "method": {"name": "r²SCAN", "program": "dft", "known_error": "On alloys and other crystals with few anions or none in our tests, it missed measured formation enthalpies by 0.05 eV per atom and volumes by 1.5% on average. Its competing phases and elements may have used any of our builds. Put on one zero, their energies agreed within 0.13 meV per atom in nine of ten, but about one magnetic run in fifty ended in another state."}, "notes": ["A learned potential took the relaxation's first steps, and DFT finished it. No distortion of lower symmetry was looked for, except any that an order of spins or orbitals brings, so the crystal may be unstable against one.", "The hull is built from a list of measured and predicted phases of these elements, in the same method. Most of those were relaxed by a learned potential and then loosely by DFT, which in a few left the potential's cell as it was.", "In our tests the cohesive energies of 22 transition metals missed by 0.4 eV per atom on average, and a compound carries its elements' errors in proportion.", "The states at the Fermi level are averaged over about 0.1 eV.", "A label such as Nb1 counts that element's sites, in the structure's order.", "The formation energy is relative to bcc Nb and graphite."], "structure": {"cell": {"a": 3.147, "c": 30.295}, "sites": [["Nb", "2c", 0, 0, 0.1228], ["Nb", "2c", 0, 0, 0.2883], ["Nb", "2d", "1/3", "2/3", 0.042], ["Nb", "2d", "1/3", "2/3", 0.2059], ["Nb", "2d", "1/3", "2/3", 0.4584], ["Nb", "2d", "1/3", "2/3", 0.6239], ["C", "2c", 0, 0, 0.4193], ["C", "2d", "1/3", "2/3", 0.3322], ["C", "2d", "1/3", "2/3", 0.7549], ["C", "2d", "1/3", "2/3", 0.9169]], "relaxed_in": "r²SCAN", "before_relaxation": {"source": "a guess, made by putting other elements into another crystal's structure, and relaxing or resizing it with learned potentials", "space_group": "P-3m1", "cell": {"a": 3.154, "c": 30.384}, "sites": [["Nb", "2c", 0, 0, 0.123], ["Nb", "2c", 0, 0, 0.2887], ["Nb", "2d", "1/3", "2/3", 0.0422], ["Nb", "2d", "1/3", "2/3", 0.2059], ["Nb", "2d", "1/3", "2/3", 0.4589], ["Nb", "2d", "1/3", "2/3", 0.6239], ["C", "2c", 0, 0, 0.4199], ["C", "2d", "1/3", "2/3", 0.3324], ["C", "2d", "1/3", "2/3", 0.7552], ["C", "2d", "1/3", "2/3", 0.9169]]}}, "values": {"formation_energy_eV_per_atom": -0.615, "energy_above_hull_meV_per_atom": 37, "cohesive_energy_eV_per_atom": 7.52, "band_gap_eV": 0.0, "states_at_fermi_level_per_eV_per_atom": 0.35, "unenhanced_sommerfeld_coefficient_mJ_per_K2_per_mol_of_atoms": 0.83, "density_g_per_cm3": 7.74, "volume_Å3_per_atom": 12.99, "magnetic_order": "none", "dimensions_of_bonding": 3, "is_polar": false, "nearest_neighbours_Å": {"Nb–C": 2.17}, "neighbours": {"Nb1, Nb4 and Nb5": "3 C at 2.17 to 2.18 Å and 12 Nb at 3.05 to 3.15 Å", "Nb2 and Nb6": "6 C at 2.24 to 2.25 Å and 12 Nb at 3.08 to 3.22 Å [NbC₆ octahedron]", "Nb3": "3 C at 2.20 Å and 12 Nb (3 at 3.05, 3 at 3.12 and 6 at 3.15 Å)", "C1, C3 and C4": "6 Nb at 2.17 to 2.24 Å", "C2": "6 Nb at 2.25 Å"}, "lowest_mixture_of_other_formulas": [{"formula": "Nb6C5", "space_group": "P3_112", "share_of_atoms": 0.55, "formation_energy_eV_per_atom": -0.702, "structure_is_by_analogy": true}, {"formula": "Nb2C", "space_group": "Pnma", "share_of_atoms": 0.45, "formation_energy_eV_per_atom": -0.591, "structure_is_from": "the Materials Project"}], "energy_above_that_mixture_meV_per_atom": 37}, "notes_on_the_results": {"notes": ["Through their 3 C, Nb1 and Nb3 to Nb5 each share edges with 3 Nb, and corners with 9 Nb (Nb–C–Nb 91 to 179°). Through their 6 C, Nb2 and Nb6 each share edges with 12 Nb, and corners with 6 Nb (Nb–C–Nb 177 to 180°).", "Another structure of this formula, one from Alexandria in space group Fddd, lies 16 meV per atom below the crystal. That structure has a formation energy of −0.631 eV per atom and 13.1 Å³ per atom, and is listed with 20 atoms in its primitive cell. On its own mesh of k-points, that structure's gap is zero in r²SCAN.", "The relaxed crystal is itself among the listed phases, one built by analogy with a form of Ta₃C₂.", "No lower state came from starting with parallel or opposed spins."]}, "run_times": {"relaxation_and_ground_state": ["The learned potential PET-MAD, first guess at the structure, which DFT may not use (20 atoms): 13 s on 4 vCPUs (AMD EPYC).", "r²SCAN single point, 3 runs (20 atoms): from 11 s (144 k-points, light settings) to 20 s (242 k-points, light settings) on 4 vCPUs (Intel Xeon), summing to 49 s.", "r²SCAN single point, 9 runs: from 6 s (20 atoms, 441 k-points) to 36 s (40 atoms, 144 k-points, spin-polarised, light settings) on 16 vCPUs, summing to 1.9 min.", "r²SCAN relaxation, 2 runs (20 atoms): 16 s (441 k-points, 4 steps) and 18 s (144 k-points, 5 steps) on 16 vCPUs (Intel Xeon).", "r²SCAN single point with band energies (20 atoms, 225 k-points, bands at 102 k-points): 24 s on 16 vCPUs (Intel Xeon).", "Together these used 50 vCPU-minutes."]}}